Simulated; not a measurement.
{"formula": "La3Ni9Si2", "space_group": "Immm", "property": "Bader charges", "method": {"name": "r²SCAN, with Bader's analysis of the density", "program": "our DFT code", "known_error": "In our tests on over 100 crystals, our DFT code's and VASP's mean charges of an element differed by 0.01 e in the median, and by about 0.3 e at most, in perchlorates, where our DFT code's match a calculation with all the electrons."}, "notes": ["Sites are numbered by element in the order of the structure's list, and are given only where an element's atoms differ by 0.05 e or more.", "A Bader charge is not an oxidation state: in a salt it's usually smaller, and in an alloy it also counts how the atoms share the space.", "Our own script averages the atoms' charges, and gives any maximum of the density on a bond between two like atoms of a non-metal or metalloid to those atoms.", "Electrons between the atoms, as in an electride, count as an atom's unless the density has a maximum there."], "structure": {"cell": {"a": 3.905, "b": 9.665, "c": 11.907}, "sites": [["La", "2a", 0, 0, 0], ["La", "4i", 0, 0, 0.3056], ["Ni", "2d", 0.5, 0, 0.5], ["Ni", "8l", 0, 0.2817, 0.1031], ["Ni", "8l", 0, 0.3004, 0.3065], ["Si", "4h", 0, 0.2297, 0.5]], "relaxed_in": "r²SCAN", "starting_structure": "a calculated one from the Alexandria database"}, "values": {"mean_charges_e": {"La": 1.42, "Ni": -0.47, "Si": 0.0}, "charges_of_unlike_sites_e": {"Ni1": -0.3, "Ni2": -0.5, "Ni3": -0.49}, "mean_basin_volumes_Å3": {"La": 21.4, "Ni": 14.5, "Si": 15.0}}, "ground_state": {"method": "r²SCAN", "program": "our DFT code", "energy_above_hull_meV_per_atom": 94, "magnetic_order": "none"}, "run_times": {"this_property": ["Our DFT code, r²SCAN single point with Bader charges (14 atoms, 375 k-points): 39 s on 16 vCPUs (Intel Xeon)."]}}